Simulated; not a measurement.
{"material": "amorphous Al₂Ti₂O₇ on InAs", "family": "amorphous insulators on silicon, germanium and other cubic channels", "design": {"channel": "InAs", "host": "Ti", "guest": "Al", "share": 0.5, "nitrogen": 0}, "what": "one cell of amorphous Al₂Ti₂O₇", "formula": "Al20Ti20O70", "method": "Quenched from the melt with the learned potential PET-MAD, which also gave the vibrations, and relaxed with its cell in r²SCAN (our DFT code). The gap with vibrations is from one snapshot, so its difference from the gap at rest is noisy. A gap is at Γ. It passes over one filled level for every 20 anions, and up to as many empty ones that are spread over fewer than ten atoms. The optical permittivity is from r²SCAN in VASP.", "check_against_measurements": {"summary": "This method failed its check, against internal photoemission from one group on 12 channels and photoemission from seven groups on silicon. Between channels, a change in the insulator's conduction edge over the channel's valence edge was 0.68 eV off (root mean square), where 0.5 was allowed and predicting no change gives 0.70. A change of insulator was 0.69 eV off for electrons, against 0.64, and 0.87 for holes, against 0.92. Without silica, both were about twice as far off as predicting no change. Against internal photoemission, the conduction edges of insulators other than silica lay 0.5 eV too low on silicon, on average, and 0.5 eV too high on germanium. Barriers for holes were 0.7 eV too high on average, and Al₂O₃'s and HfO₂'s on silicon 0.9 to 2.3 eV too high. Nine of the alloy channels weren't compared, SiGe among them. The channel's gap, which the barrier for electrons subtracts, is unchecked, as are the density, the permittivity and the bonds.", "properties": {}}, "caveats": ["By our own rule, a cell is partly crystallised if its cations' strongest Bragg peak is over half a perfect crystal's. Glassy ones have 0.15 to 0.4 of it, and some lie between.", "The hybrid's gaps of these glasses can miss those of real films by about 2 eV either way. Silica's is 9.9 eV against a measured 8.9 (Afanas'ev and Stesmans, 2000)."], "quench_ps": 14.1, "partly_crystallised": false, "density_g_cm3": 3.017, "optical_permittivity_zz": 3.559, "gap_ev": {"r2scan": 3.486, "hse06": 4.776, "dielectric_dependent_pbe0": 5.859, "dielectric_dependent_pbe0_with_vibrations": 5.558}, "cations": {"Al": {"anions_around": 4.35, "median_bond_angstrom": 1.788}, "Ti": {"anions_around": 5.3, "median_bond_angstrom": 1.928}}, "largest_force_left_ev_angstrom": 0.049, "structure_from_learned_potential": {"lattice_angstrom": [[11.378, 0.0, 0.0], [0.0, 11.378, 0.0], [0.0, 0.0, 11.378]], "sites_fractional": [["O", 0.6666, 0.4795, 0.2765], ["O", 0.1883, 0.2849, 0.9279], ["O", 0.2504, 0.227, 0.498], ["O", 0.1382, 0.9644, 0.2094], ["O", 0.1094, 0.7554, 0.9489], ["Al", 0.8725, 0.0219, 0.9], ["O", 0.7512, 0.7731, 0.6687], ["O", 0.9944, 0.7506, 0.1643], ["O", 0.3523, 0.951, 0.6171], ["Ti", 0.9959, 0.9286, 0.182], ["O", 0.3468, 0.7701, 0.0503], ["Al", 0.3144, 0.5114, 0.1336], ["O", 0.0108, 0.2118, 0.0846], ["O", 0.9281, 0.5373, 0.1498], ["Al", 0.6899, 0.9843, 0.0431], ["O", 0.7645, 0.8629, 0.1351], ["Al", 0.387, 0.8914, 0.7589], ["Ti", 0.3126, 0.6171, 0.3973], ["Al", 0.2576, 0.0766, 0.5707], ["Ti", 0.177, 0.3325, 0.3696], ["Al", 0.7913, 0.6308, 0.6375], ["O", 0.2669, 0.1733, 0.7116], ["O", 0.2451, 0.1121, 0.0549], ["Al", 0.059, 0.8942, 0.9055], ["O", 0.1116, 0.0433, 0.6058], ["O", 0.527, 0.8075, 0.5241], ["O", 0.9266, 0.5801, 0.5759], ["O", 0.9656, 0.8721, 0.3453], ["O", 0.1851, 0.5763, 0.0663], ["O", 0.4616, 0.16, 0.0187], ["O", 0.8546, 0.3452, 0.8694], ["Al", 0.8706, 0.9828, 0.3908], ["O", 0.0696, 0.3749, 0.2568], ["O", 0.3049, 0.3549, 0.1318], ["O", 0.8629, 0.3317, 0.6107], ["O", 0.9039, 0.1153, 0.7764], ["Ti", 0.3196, 0.6014, 0.7035], ["Ti", 0.1995, 0.3074, 0.6306], ["Ti", 0.9847, 0.9694, 0.6473], ["O", 0.6939, 0.4698, 0.9859], ["Ti", 0.5956, 0.4988, 0.1061], ["O", 0.4508, 0.528, 0.0616], ["O", 0.4147, 0.1624, 0.2559], ["O", 0.0848, 0.3757, 0.506], ["O", 0.3284, 0.6314, 0.2319], ["Ti", 0.2642, 0.6992, 0.944], ["O", 0.6402, 0.2174, 0.3634], ["Al", 0.9393, 0.4301, 0.5232], ["Ti", 0.8081, 0.6987, 0.1262], ["O", 0.9479, 0.9047, 0.8012], ["O", 0.2814, 0.5477, 0.8671], ["O", 0.6272, 0.0301, 0.2035], ["O", 0.6662, 0.649, 0.1224], ["Ti", 0.1632, 0.2463, 0.0907], ["Al", 0.9739, 0.7217, 0.3205], ["O", 0.2519, 0.6519, 0.5596], ["Ti", 0.9134, 0.2721, 0.7467], ["Ti", 0.8244, 0.5023, 0.9011], ["Al", 0.543, 0.6547, 0.542], ["O", 0.133, 0.0232, 0.861], ["O", 0.8218, 0.6797, 0.3068], ["O", 0.8696, 0.4542, 0.3855], ["Ti", 0.0779, 0.6677, 0.5706], ["Ti", 0.1391, 0.466, 0.8228], ["O", 0.304, 0.758, 0.791], ["Ti", 0.2404, 0.1308, 0.874], ["O", 0.5474, 0.9323, 0.019], ["O", 0.7389, 0.9411, 0.8964], ["O", 0.6905, 0.5996, 0.5159], ["Ti", 0.6736, 0.8823, 0.7564], ["Al", 0.674, 0.3238, 0.2652], ["O", 0.1121, 0.5808, 0.7195], ["O", 0.0347, 0.8108, 0.6014], ["Al", 0.3779, 0.7852, 0.2127], ["O", 0.8197, 0.3011, 0.2048], ["O", 0.6569, 0.9941, 0.6467], ["O", 0.2853, 0.0138, 0.4213], ["Al", 0.6249, 0.9303, 0.5143], ["Al", 0.9243, 0.4132, 0.2427], ["Ti", 0.4159, 0.0092, 0.0287], ["Al", 0.3954, 0.8973, 0.4681], ["Al", 0.8752, 0.1694, 0.141], ["Al", 0.5463, 0.1105, 0.3175], ["O", 0.7946, 0.1011, 0.0279], ["O", 0.7761, 0.5495, 0.765], ["O", 0.2717, 0.4548, 0.3664], ["O", 0.0143, 0.5051, 0.9212], ["Al", 0.7508, 0.5595, 0.3761], ["O", 0.528, 0.8389, 0.781], ["O", 0.8969, 0.058, 0.2526], ["Ti", 0.0299, 0.6171, 0.0454], ["O", 0.7306, 0.9107, 0.4004], ["O", 0.8679, 0.6628, 0.9796], ["O", 0.5645, 0.3345, 0.1536], ["O", 0.457, 0.5873, 0.4354], ["Al", 0.4314, 0.2592, 0.1329], ["O", 0.8873, 0.019, 0.5354], ["O", 0.3573, 0.9983, 0.871], ["O", 0.5315, 0.7886, 0.2502], ["O", 0.971, 0.956, 0.0186], ["Ti", 0.6506, 0.8806, 0.2573], ["O", 0.188, 0.1941, 0.2654], ["O", 0.4687, 0.6085, 0.6708], ["Ti", 0.27, 0.0553, 0.2681], ["O", 0.3662, 0.947, 0.1837], ["O", 0.5177, 0.9964, 0.419], ["O", 0.0709, 0.3325, 0.7374], ["O", 0.077, 0.6509, 0.4066], ["O", 0.3321, 0.7908, 0.3716], ["O", 0.2785, 0.4301, 0.6818]]}, "structure_after_r2scan": {"lattice_angstrom": [[11.426, 0.157, 0.051], [0.157, 11.175, 0.249], [0.051, 0.249, 11.289]], "sites_fractional": [["O", 0.6611, 0.4792, 0.2762], ["O", 0.1878, 0.2907, 0.9142], ["O", 0.2508, 0.231, 0.4916], ["O", 0.1483, 0.9582, 0.2142], ["O", 0.1136, 0.746, 0.9483], ["Al", 0.8707, 0.0238, 0.9007], ["O", 0.7392, 0.7938, 0.63], ["O", 0.0006, 0.745, 0.1688], ["O", 0.3548, 0.9463, 0.6216], ["Ti", 0.0068, 0.9239, 0.1853], ["O", 0.3457, 0.785, 0.0476], ["Al", 0.3059, 0.5042, 0.1677], ["O", 0.0134, 0.2193, 0.0797], ["O", 0.9171, 0.5355, 0.1446], ["Al", 0.6891, 0.9924, 0.0481], ["O", 0.7627, 0.868, 0.1422], ["Al", 0.3935, 0.8827, 0.7637], ["Ti", 0.2954, 0.6305, 0.3989], ["Al", 0.2586, 0.0761, 0.5707], ["Ti", 0.1782, 0.3319, 0.3596], ["Al", 0.7865, 0.6442, 0.6216], ["O", 0.2646, 0.1701, 0.7062], ["O", 0.2424, 0.1077, 0.0415], ["Al", 0.0543, 0.885, 0.9023], ["O", 0.109, 0.0527, 0.5954], ["O", 0.5233, 0.7913, 0.5303], ["O", 0.9231, 0.5936, 0.5607], ["O", 0.9713, 0.8639, 0.3495], ["O", 0.1847, 0.5695, 0.0783], ["O", 0.4666, 0.1557, 0.0202], ["O", 0.8522, 0.3599, 0.87], ["Al", 0.8723, 0.9763, 0.39], ["O", 0.0628, 0.3746, 0.2574], ["O", 0.3052, 0.349, 0.1183], ["O", 0.8612, 0.3455, 0.6108], ["O", 0.9076, 0.1207, 0.7754], ["Ti", 0.3185, 0.5956, 0.7105], ["Ti", 0.1951, 0.3117, 0.6248], ["Ti", 0.9843, 0.9792, 0.6482], ["O", 0.6817, 0.4862, 0.9762], ["Ti", 0.5899, 0.5082, 0.1065], ["O", 0.4392, 0.5399, 0.084], ["O", 0.4153, 0.1649, 0.26], ["O", 0.0891, 0.3863, 0.499], ["O", 0.3124, 0.65, 0.2341], ["Ti", 0.2715, 0.6898, 0.9572], ["O", 0.6363, 0.217, 0.3702], ["Al", 0.9423, 0.4395, 0.5185], ["Ti", 0.8104, 0.7024, 0.128], ["O", 0.9387, 0.903, 0.8034], ["O", 0.2783, 0.5358, 0.8721], ["O", 0.6282, 0.0394, 0.2031], ["O", 0.6699, 0.6531, 0.1218], ["Ti", 0.167, 0.2468, 0.0794], ["Al", 0.979, 0.7111, 0.3267], ["O", 0.2531, 0.6644, 0.569], ["Ti", 0.9105, 0.2831, 0.7487], ["Ti", 0.8192, 0.5191, 0.9026], ["Al", 0.5303, 0.6341, 0.5408], ["O", 0.1378, 0.0052, 0.846], ["O", 0.8265, 0.6755, 0.309], ["O", 0.8659, 0.4488, 0.3834], ["Ti", 0.0816, 0.6713, 0.5818], ["Ti", 0.1417, 0.4521, 0.8347], ["O", 0.3111, 0.7504, 0.8011], ["Ti", 0.2383, 0.1172, 0.8654], ["O", 0.5535, 0.9249, 0.0278], ["O", 0.733, 0.9544, 0.896], ["O", 0.6829, 0.5927, 0.5129], ["Ti", 0.674, 0.8868, 0.7593], ["Al", 0.6715, 0.3216, 0.2647], ["O", 0.1076, 0.5792, 0.7214], ["O", 0.0374, 0.8181, 0.6094], ["Al", 0.3813, 0.79, 0.2136], ["O", 0.8168, 0.298, 0.2037], ["O", 0.6374, 0.9944, 0.6467], ["O", 0.2943, 0.0157, 0.4255], ["Al", 0.6412, 0.8968, 0.5267], ["Al", 0.9173, 0.4087, 0.2407], ["Ti", 0.4214, 0.0042, 0.0269], ["Al", 0.4038, 0.8932, 0.4748], ["Al", 0.8796, 0.1703, 0.1361], ["Al", 0.5473, 0.1098, 0.324], ["O", 0.7975, 0.1062, 0.0259], ["O", 0.7807, 0.5827, 0.7645], ["O", 0.2729, 0.4549, 0.3251], ["O", 0.0185, 0.5009, 0.9282], ["Al", 0.7461, 0.5561, 0.3733], ["O", 0.5358, 0.8303, 0.7924], ["O", 0.9047, 0.0547, 0.2499], ["Ti", 0.032, 0.6133, 0.0472], ["O", 0.7379, 0.8987, 0.4002], ["O", 0.8716, 0.6743, 0.9778], ["O", 0.5658, 0.3363, 0.1493], ["O", 0.4359, 0.5751, 0.4404], ["Al", 0.4361, 0.2586, 0.1292], ["O", 0.8841, 0.0204, 0.5331], ["O", 0.3643, 0.9989, 0.866], ["O", 0.5335, 0.7808, 0.2552], ["O", 0.9763, 0.9551, 0.0186], ["Ti", 0.6438, 0.8836, 0.2644], ["O", 0.1871, 0.1933, 0.2579], ["O", 0.468, 0.5903, 0.6789], ["Ti", 0.2747, 0.055, 0.2711], ["O", 0.3747, 0.952, 0.186], ["O", 0.5304, 0.9785, 0.4148], ["O", 0.0668, 0.3346, 0.7317], ["O", 0.0957, 0.6472, 0.4099], ["O", 0.3342, 0.796, 0.3768], ["O", 0.277, 0.4271, 0.6791]]}, "run_times": ["r²SCAN and HSE06 on the channel's crystal in our DFT code (8 atoms): 52 s on 16 vCPUs (AMD EPYC).", "melt, quench and vibrations of the glass with PET-MAD, 6 runs (110 atoms): 818 to 1,363 s each on 4 vCPUs (Intel Xeon).", "r²SCAN relaxation of the glass in our DFT code, 6 runs (110 atoms): 114 to 442 s each on 16 vCPUs (AMD EPYC, Intel Xeon).", "levels of the glass in our DFT code, once with HSE06 and twice with dielectric-dependent PBE0, 6 runs (110 atoms): 258 to 387 s each on 16 vCPUs (AMD EPYC, Intel Xeon).", "melt and quench of the insulator on the channel with PET-MAD, 10 runs (265 atoms): 647 to 1,801 s each on 16 vCPUs (AMD EPYC, Intel Xeon).", "r²SCAN relaxation of the stack in our DFT code, 10 runs (265 atoms): 311 to 1,133 s each on 16 vCPUs (AMD EPYC, Intel Xeon)."]}